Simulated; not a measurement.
{"formula": "SrCaMgAsP", "space_group": "Cmc2_1", "property": "Seebeck coefficient against doping and temperature", "of": {"carriers": "holes"}, "method": {"name": "Boltzmann equation at a constant relaxation time, on r²SCAN's bands with spin–orbit coupling and without rVV10", "program": "The DFT code and BoltzTraP2 26.3.1", "known_error": "In our only tests with gaps over 1 eV in r²SCAN, on three oxides and TiCoSb, whose gaps reach 2.2 eV, it fell short of all 14 measured coefficients, typically by a third. Our checks add no k-points between the lines that a note describes, so a value can occasionally be off by several times what they show, above all where many bands cross near an edge, as in a supercell."}, "notes": ["Each mass is that of one parabolic band with as many holes and the same conductivity or Seebeck coefficient.", "The values without an axis are for grains of all orientations side by side.", "While one sign of carrier conducts, the coefficient depends on how the relaxation time changes with energy, and not on its length. The second set of values has scattering in proportion to the density of states, which in doped crystals missed measurements by more, nearly always falling short, and sometimes had the wrong sign.", "Doping only moves the Fermi level in the static crystal's bands, which is crude at 10²¹ per cm³. Phonon drag and polarons are left out, and whether the crystal can be so doped or so heated isn't calculated.", "The remaining notes are on the crystal's structure and ground state.", "The gap in r²SCAN+rVV10 is typically 20 to 30% too narrow, by our tests."], "values": {"net_doping_per_cm3": [1e+18, 1e+19, 1e+20, 1e+21], "seebeck_coefficient_microvolt_per_K": {"300 K": [450, 259, 113, 42], "600 K": [577, 381, 205, 84], "900 K": [654, 458, 269, 119]}, "seebeck_coefficient_with_scattering_by_density_of_states_microvolt_per_K": {"300 K": [379, 188, 42, 13], "600 K": [483, 287, 112, 27], "900 K": [553, 356, 170, 45]}, "seebeck_coefficient_by_axis_microvolt_per_K": {"a": {"300 K": [451, 262, 128, 50], "600 K": [599, 404, 229, 101], "900 K": [683, 486, 298, 141]}, "b": {"300 K": [450, 256, 98, 67], "600 K": [570, 375, 201, 127], "900 K": [672, 475, 292, 164]}, "c": {"300 K": [450, 258, 110, 32], "600 K": [569, 373, 194, 62], "900 K": [636, 438, 249, 88]}}, "conductivity_over_relaxation_time_1e18_per_ohm_m_s": {"300 K": [0.045, 0.44, 3.6, 23], "600 K": [0.034, 0.34, 3.1, 22], "900 K": [0.028, 0.28, 2.6, 21]}, "conductivity_over_relaxation_time_by_axis_1e18_per_ohm_m_s": {"a": {"300 K": [0.034, 0.32, 2.8, 25], "600 K": [0.028, 0.28, 2.7, 24], "900 K": [0.026, 0.26, 2.5, 23]}, "b": {"300 K": [0.016, 0.16, 1.2, 6.8], "600 K": [0.012, 0.11, 1.0, 7.8], "900 K": [0.0096, 0.096, 0.91, 8.3]}, "c": {"300 K": [0.086, 0.83, 6.7, 38], "600 K": [0.063, 0.62, 5.6, 34], "900 K": [0.049, 0.48, 4.5, 30]}}, "undoped_seebeck_coefficient_microvolt_per_K": {"900 K": -348}, "undoped_seebeck_coefficient_with_scattering_by_density_of_states_microvolt_per_K": {"900 K": -646}, "undoped_seebeck_coefficient_by_axis_microvolt_per_K": {"a": {"900 K": -642}, "b": {"900 K": -382}, "c": {"900 K": 261}}, "undoped_conductivity_over_relaxation_time_1e18_per_ohm_m_s": {"900 K": 0.00068}, "undoped_conductivity_over_relaxation_time_by_axis_1e18_per_ohm_m_s": {"a": {"900 K": 0.0012}, "b": {"900 K": 0.00025}, "c": {"900 K": 0.0006}}, "undoped_carriers_of_each_sign_per_cm3": {"900 K": 7500000000000000.0}, "fermi_level_below_the_valence_band_top_eV": {"300 K": [-0.07, -0.01, 0.09, 0.28], "600 K": [-0.21, -0.09, 0.05, 0.27], "900 K": [-0.38, -0.2, -0.01, 0.24]}, "conductivity_mass_in_electron_masses": {"300 K": [0.63, 0.65, 0.79, 1.2], "600 K": [0.82, 0.83, 0.91, 1.3], "900 K": [1.0, 1.0, 1.1, 1.4]}, "seebeck_mass_in_electron_masses": {"300 K": [0.71, 0.73, 0.9, 1.4], "600 K": [0.96, 0.97, 1.1, 1.5], "900 K": [1.2, 1.2, 1.2, 1.5]}, "highest_power_factor_over_relaxation_time_1e10_W_per_m_K2_s": {"300 K": 5.4, "600 K": 17, "900 K": 29}, "doping_at_that_power_factor_per_cm3": {"300 K": 4e+20, "600 K": 5e+20, "900 K": 7e+20}, "seebeck_coefficient_at_that_power_factor_microvolt_per_K": {"300 K": 71, "600 K": 115, "900 K": 136}, "with_a_coefficient_of_at_least_100_microvolt_per_K": {"highest_power_factor_over_relaxation_time_1e10_W_per_m_K2_s": {"300 K": 4.7}, "doping_at_that_power_factor_per_cm3": {"300 K": 1e+20}, "seebeck_coefficient_at_that_power_factor_microvolt_per_K": {"300 K": 101}}, "gap_of_these_bands_eV": 1.45}, "structure": {"cell": {"a": 4.305, "b": 16.632, "c": 7.163}, "sites": [["Sr", "4a", 0, 0.2038, 0], ["Ca", "4a", 0, 0.0328, 0.3295], ["Mg", "4a", 0, 0.4041, 0.1667], ["As", "4a", 0, 0.4405, 0.5368], ["P", "4a", 0, 0.168, 0.5753]], "relaxed_in": "r²SCAN+rVV10", "starting_structure": "a calculated one from the Open Quantum Materials Database"}, "ground_state": {"method": "r²SCAN+rVV10", "program": "dft", "energy_above_hull_meV_per_atom": 1, "magnetic_order": "none"}, "notes_on_the_results": {"notes": ["The bands have a gap of 1.45 eV, against a gap of 1.49 eV without spin–orbit coupling.", "Within 0.3 eV of their top, the valence bands have maxima at Γ (one valley) and at Γ (one valley, 0.15 eV lower).", "The sums count the calculated bands' states within 1.2 eV of the band edges, with BoltzTraP2's limit on the Fermi function's argument (fd._FD_XMAX) set to 60. For the second set, our script finds the mean squared velocity at each energy in bins of 0.005 meV, on up to eight randomly shifted k-meshes.", "BoltzTraP2 interpolated the bands from 361 k-points that symmetry leaves distinct, and misses further points near the edges by about 2 meV. The crystal's lattice planes lie up to 8.3 Å apart, so each k-point near a band edge was put on a line of 12 across the zone, at right angles to those planes. As a check, the sums were repeated with lines of half as many, and with a Fourier series that is smoother from one line to the next, each time with other random shifts. That changes the given tables of Seebeck coefficients and conductivities by 1% or less, with a coefficient's size taken as at least 86 μV/K and at most 500.", "The undoped values hang on the gap, and the coefficient above all on the assumption that electrons and holes have the same relaxation time. At 900 K they hold only for a perfect crystal, since a real one's defects can outnumber so few carriers. At 300 and 600 K so few carriers cross the gap that they aren't given.", "The highest power factor is sought among the dopings of 10¹⁷ to 10²¹ per cm³ that give the coefficient the carriers' own sign, and leave the Fermi level within 0.5 eV of the gap. At 300 K its coefficient is under 100 μV/K in size, so the carriers' own conduction of heat would leave a poor thermoelectric."]}, "run_times": {"this_property": ["r²SCAN single point, 2 runs (10 atoms): 16 s (48 k-points) and 21 s (162 k-points) on 4 vCPUs (AMD EPYC).", "r²SCAN single point with band energies, 2 runs (10 atoms, 48 k-points): 20 s (bands at 8 k-points) and 29 s (bands at 67 k-points) on 4 vCPUs (AMD EPYC).", "r²SCAN+SOC single point with band energies, 3 runs (10 atoms, 48 k-points): from 28 s (bands at 40 k-points) to 48 s (bands at 99 k-points) on 16 vCPUs (Intel Xeon), summing to 1.9 min.", "r²SCAN+SOC single point with band energies (10 atoms, 48 k-points, bands at 189 k-points): 2.9 min on 16 vCPUs (Intel Xeon).", "BoltzTraP2, band interpolation and Boltzmann transport, 3 runs (10 atoms, 18 bands): from 15 s (361 irreducible k-points) to 18 s (247 irreducible k-points) on 4 vCPUs (Intel Xeon), summing to 49 s.", "BoltzTraP2, band interpolation and search for valleys (10 atoms, 18 bands, 178 irreducible k-points): 3 s on 4 vCPUs (Intel Xeon).", "Together these used 87 vCPU-minutes."]}}